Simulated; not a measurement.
{"formula": "Zr5GeSb3", "space_group": "P6_3/mcm", "property": "pair of antisites", "of": {"defect": "Ge and Sb on each other's sites", "charge": 0}, "method": {"name": "r²SCAN supercell, relaxed in a fixed cell", "program": "dft", "known_error": "It wasn't checked against measurement; in our tests larger cells changed it by up to 0.52 eV, and may change it by more where the two atoms aren't neighbours or leave their sites."}, "notes": ["Two nearby atoms of unlike elements, from among Ge, Sb and Zr, were exchanged in a supercell of 54 atoms that repeats every 10.5 Å, and all atoms were relaxed in the fixed cell.", "An element's sites are numbered in the order in which the structure lists them.", "The values leave out spin–orbit coupling."], "values": {"energy_to_exchange_two_nearby_atoms_eV": 1.09}, "structure": {"cell": {"a": 8.666, "c": 5.867}, "sites": [["Zr", "4d", "1/3", "2/3", 0], ["Zr", "6g", 0.2643, 0, 0.25], ["Ge", "2b", 0, 0, 0], ["Sb", "6g", 0.6057, 0, 0.25]], "relaxed_in": "r²SCAN", "starting_structure": "a calculated one from the Materials Project"}, "ground_state": {"method": "r²SCAN", "program": "dft", "energy_above_hull_meV_per_atom": 0, "magnetic_order": "none"}, "notes_on_the_results": {"notes": ["The cheapest pair is Ge–Sb (3.72 Å), whose exchange takes 1.09 eV.", "The mean distance to the atoms that were nearest to each site goes from 2.77 to 2.86 Å with Sb on Ge's site (6 Zr and 2 Ge, which end at 2.81 to 3.02 Å) and from 3.05 to 3.00 Å with Ge on Sb's site (9 Zr, which end at 2.87 to 3.21 Å).", "A learned potential (PET-OMat) gave DFT its first guess, and found no other low minimum by pushing the atoms around this pair, leaving aside any in which it goes back. Further pairs were relaxed only with that potential, which puts Sb–Zr1 (3.04 Å), Ge–Zr2 (2.72 Å), Sb–Zr2 (2.96 Å) and 3 more higher, though it can misrank them."]}, "run_times": {"this_property": ["The learned potential PET-OMat, relaxations of a supercell with an antisite pair (54 atoms, 7 defect positions): 37 s on 16 vCPUs (AMD EPYC).", "r²SCAN relaxation in a fixed cell, 2 runs (54 atoms, 3×3×3 k-mesh, 4 steps): 64 s to 1.8 min each on 16 vCPUs (Intel Xeon).", "r²SCAN single point, 4 runs: from 38 s (18 atoms, 384 k-points) to 3.6 min (54 atoms, 3×3×3 k-mesh, spin-polarised) on 16 vCPUs, summing to 9.4 min.", "r²SCAN single point (18 atoms, 81 k-points): 42 s on 4 vCPUs (Intel Xeon).", "Together these used 3.5 vCPU-hours.", "Its runs, timed or not, include those on the perfect crystal."]}}